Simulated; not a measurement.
{"formula": "CuHF3", "space_group": "P2_1/c", "property": "relaxed structure and formation energy", "method": {"name": "r²SCAN+U (U = 3 eV on Cu)", "program": "dft", "known_error": "On oxides, oxysalts and halides of mono- and divalent Cu in our tests, each left out of the fit of its elements' energies, it missed measured formation enthalpies by 0.02 eV per atom on average. Its competing phases and elements may have used any of our builds. Put on one zero, their energies agreed within 0.13 meV per atom in nine of ten, but about one magnetic run in fifty ended in another state."}, "notes": ["The hull is built from a list of measured and predicted phases of these elements, in the same method. Most of those were relaxed by a learned potential and then loosely by DFT, which in a few left the potential's cell as it was.", "The energies of the metals with a U, and of O₂, F₂ and Cl₂, each have a shift that is fitted to measured formation enthalpies.", "The formation energy leaves out zero-point energy, which matters with so much hydrogen.", "A label such as F1 counts that element's sites, in the structure's order.", "The formation energy is relative to Cu's fitted energy, H₂ molecules and F₂'s fitted energy.", "Our list of phases has no other structure of this formula, so none was compared.", "In our tests on five chlorides and bromides, the gap in r²SCAN with a U was up to 1.5 eV too narrow. We have tested no fluoride, whose gap may be several eV too narrow.", "r²SCAN+U can choose the wrong magnetic order, or give one to a crystal that really has none."], "caution": "Some of these results are doubtful; see the notes after them.", "values": {"formation_energy_eV_per_atom": -1.768, "energy_above_hull_meV_per_atom": 22, "band_gap_eV": 3.24, "gap_is_direct": false, "least_direct_gap_eV": 3.26, "density_g_per_cm3": 3.91, "volume_Å3_per_atom": 10.34, "magnetic_order": "antiferromagnetic", "kind_of_order_is_decided_in_this_method": true, "net_moment_μB_per_formula_unit": 0.0, "dimensions_of_bonding": 3, "is_polar": false, "nearest_neighbours_Å": {"H–F": 1.04, "Cu–F": 1.91}, "neighbours": {"Cu": "6 F (4 at 1.91 to 1.93 and 2 at 2.30 to 2.31 Å) [CuF₆ octahedron, uneven bonds, angles 77 to 100°]", "H": "2 F at 1.04 and 1.27 Å (177° apart)", "F1": "3 Cu (1 at 1.91, 1 at 1.93 and 1 at 2.31 Å, the nearest two 129° apart)", "F2": "1 H at 1.27 Å and 2 Cu at 1.92 and 2.30 Å (Cu–F–Cu 97°)", "F3": "1 H at 1.04 Å and 1 Cu at 1.92 Å"}, "shortest_distances_of_other_pairs_Å": {"Cu–Cu": 3.18}, "lowest_mixture_of_other_formulas": [{"formula": "CuF2", "space_group": "P2_1/c", "share_of_atoms": 0.6, "formation_energy_eV_per_atom": -1.878, "structure_is_from": "the Materials Project"}, {"formula": "HF", "space_group": "Cmc2_1", "share_of_atoms": 0.4, "formation_energy_eV_per_atom": -1.657, "structure_is_from": "our own calculations"}], "energy_above_that_mixture_meV_per_atom": 22}, "structure": {"cell": {"a": 5.361, "b": 5.568, "c": 6.935, "beta": 92.93}, "sites": [["Cu", "4e", 0.1039, 0.242, 0.0958], ["H", "4e", 0.4094, 0.7321, 0.4021], ["F", "4e", 0.0926, 0.1031, 0.3469], ["F", "4e", 0.2248, 0.615, 0.4627], ["F", "4e", 0.4463, 0.1668, 0.6514]], "relaxed_in": "r²SCAN+U (U = 3 eV on Cu)", "before_relaxation": {"source": "a calculated one from the Alexandria database", "space_group": "P2_1/c", "cell": {"a": 5.411, "b": 5.827, "c": 6.973, "beta": 92.29}, "sites": [["Cu", "4e", 0.1031, 0.2436, 0.0948], ["H", "4e", 0.4055, 0.7285, 0.4057], ["F", "4e", 0.0895, 0.1048, 0.3457], ["F", "4e", 0.2255, 0.6205, 0.4626], ["F", "4e", 0.4443, 0.1712, 0.648]]}}, "notes_on_the_results": {"notes": ["DFT reaches this structure both by itself and after a learned potential has taken the relaxation's first steps. No distortion of lower symmetry was looked for, except any that an order of spins or orbitals brings, so the crystal may be unstable against one.", "Through its 6 F, Cu shares edges with 2 Cu, and corners with 4 Cu (Cu–F–Cu 123 to 129°).", "Occupations of the d shells' natural orbitals, out of 1 for each spin, with U = 3 eV on Cu: Cu, majority 1.00 × 2, 0.99 × 3 and minority 1.00 × 2, 0.99 × 2, 0.21.", "The electrons with a U may settle in several states, and this is the lowest that a search found in this cell.", "The band gap is indirect, from Γ to the zone-boundary point k = (0, 0, 0.5). The least direct gap lies at Γ. Here k is in the reciprocal axes of the conventional cell."]}, "run_times": {"relaxation_and_ground_state": ["The learned potential PET-MAD, first guess at the structure, which DFT may not use (20 atoms): 19 s on 4 vCPUs (AMD EPYC).", "r²SCAN+U single point, 12 runs (20 atoms): from 8 s (48 k-points, light settings) to 54 s (48 k-points, spin-polarised) on 4 vCPUs, summing to 5.5 min.", "r²SCAN+U single point, 12 runs (spin-polarised): from 6 s (40 atoms, 24 k-points, light settings) to 23 s (20 atoms, 200 k-points) on 16 vCPUs, summing to 2.1 min.", "r²SCAN+U search for the lowest filling of the orbitals, 3 runs (20 atoms, 12 k-points, spin-polarised, light settings): 19 s to 2.9 min each on 4 vCPUs (Intel Xeon), summing to 5.9 min.", "r²SCAN+U relaxation, 2 runs (20 atoms, spin-polarised): 10 s (36 k-points, 7 steps) and 12 s (48 k-points, 10 steps) on 16 vCPUs (AMD EPYC).", "r²SCAN+U single point with band energies, 2 runs (20 atoms, 200 k-points, spin-polarised): 31 s (bands at 103 k-points) and 76 s (bands at 37 k-points) on 16 vCPUs.", "Together these used 1.9 vCPU-hours."]}}